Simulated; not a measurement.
{"material": "amorphous C₄₂H₃₆Si₂₂ at 2.080 g/cm³", "family": "covalent amorphous films", "design": {"base": "C", "second": "Si", "second_percent": 22, "third": "H", "third_percent": 36, "fourth": null, "fourth_percent": 0, "packing": 89}, "nominal_atomic_percent": {"C": 42.0, "H": 36.0, "Si": 22.0}, "method": "One cell of this glass, which learned potentials quenched from the melt and DFT then relaxed. One cell's values scatter about the glass's. Springs hindered gas molecules from forming while it was hot, and where there is Si they also hinder any O from bonding to C or H. The density is an input. So fast a quench leaves far more dangling bonds than a real film has, and the composition may really crystallise or unmix. VASP then calculated the cells in r²SCAN+rVV10 at one k-point, without spin. A cell counts as relaxed if no force is over 0.15 eV/Å. A learned potential proposes how the ions follow a strain or a field, and directions in which it slides are pinned. That can leave one cell's modulus a fifth too high. The moduli are Voigt's averages, an upper bound. Neighbours are counted within 0.4 Å of the sum of their covalent radii but not across four-membered rings, and their means are over the atoms other than hydrogen. The mean bond length averages each kind of bond's median, and leaves out bonds to hydrogen. The formation energy is from the elements' crystals and molecules, whose runs had their own cutoff and k-meshes, with no correction. The electrons' responses are plain r²SCAN's. The spectrum is of independent electrons on a finer mesh, with the empty bands raised by HSE06's shift. The index is at 633 nm, from ε∞ in a finite field, with that spectrum's dispersion. A defect's absorption can pull a cell's index below √ε∞.", "check_against_measurements": {"summary": "Against measurements on deposited films, at their measured densities, this method's mean error, and its root-mean-square error in a change, were: Young's modulus 15% high and 31% (9 cases, and 4 with no value); index 31% high and 76% (10 cases, and 7 with no value); dielectric constant κ 4% low and 23% (13 cases, and 1 with no value). Over amorphous materials of all sorts, they were 1% high and 2% for 50 bond lengths, and 1% high and 13% for 53 coordination numbers. The index did no better than predicting no change. No formation energy or thermal conductivity was compared.", "properties": {"Young's modulus": {"bar": "missed, with an error in a change of 31%, against a bar of 22% and 143% for predicting no change", "least_change_taken_as_resolved": "37%"}, "dielectric constant κ": {"bar": "missed, with an error in a change of 23%, against a bar of 15% and 40% for predicting no change", "least_change_taken_as_resolved": "27%"}, "mean bond length": {"bar": "missed, with an error in a change of 2.7% among films, against a bar of 2% and 22% for predicting no change", "least_change_taken_as_resolved": "4%"}, "mean coordination number": {"bar": "missed, with an error in a change of 13% (15% among films), against a bar of 10% and 69% for predicting no change", "least_change_taken_as_resolved": "17%"}}, "failed": {"refractive index": "an error in a change of 76%, against a bar of 3.5% and 18% for predicting no change"}}, "atoms_in_the_cell": {"C": 56, "H": 48, "Si": 29}, "density_g_per_cm3": 2.08, "youngs_modulus_gpa": 123.036, "mean_coordination": 3.929, "mean_bond_length_angstrom": 1.823, "formation_energy_ev_per_atom": 0.063, "pressure_gpa": -0.649, "static_dielectric_constant": 6.837, "refractive_index": 2.145, "bulk_modulus_gpa": 74.32, "shear_modulus_gpa": 50.257, "electronic_dielectric_constant": 5.017, "hse06_gap_between_levels_at_gamma_ev": 1.156, "failures": [], "structure_from_the_learned_potential": {"cubic_cell_side_angstrom": 10.702, "positions_angstrom": {"C": [[1.323, 7.401, 3.791], [5.362, 9.014, 2.951], [1.743, 2.479, 5.278], [2.853, 1.878, 2.855], [2.874, 3.774, 10.395], [7.728, 10.305, 7.408], [9.817, 3.787, 6.005], [1.107, 4.268, 8.052], [9.524, 9.081, 4.888], [4.299, 0.841, 8.761], [5.147, 3.75, 1.594], [4.153, 9.49, 6.435], [2.19, 7.414, 8.589], [1.844, 9.193, 10.244], [2.353, 8.988, 8.783], [5.531, 6.76, 0.72], [3.865, 1.811, 7.619], [5.498, 8.481, 8.9], [2.969, 9.707, 5.541], [5.387, 9.055, 6.103], [0.09, 6.738, 6.559], [7.556, 3.972, 3.497], [1.444, 7.764, 0.007], [7.84, 4.81, 2.16], [10.155, 1.24, 0.524], [4.096, 8.094, 3.041], [3.117, 6.45, 9.391], [9.181, 6.099, 4.392], [7.122, 2.83, 7.707], [7.695, 0.577, 3.78], [6.691, 7.084, 3.859], [8.992, 5.14, 8.527], [10.308, 8.053, 8.937], [1.524, 10.28, 3.254], [5.633, 2.557, 0.727], [0.846, 7.289, 9.401], [4.567, 3.461, 4.579], [2.329, 5.434, 5.714], [1.358, 9.592, 7.708], [3.956, 3.438, 7.537], [6.608, 8.449, 3.564], [8.989, 2.212, 0.635], [0.111, 4.542, 0.345], [10.543, 9.31, 8.031], [0.512, 2.809, 8.222], [8.056, 7.666, 6.932], [2.347, 4.575, 2.712], [10.322, 3.355, 3.066], [5.676, 4.954, 9.307], [8.896, 7.642, 1.577], [6.799, 5.007, 6.217], [8.873, 9.141, 1.915], [2.537, 6.685, 0.263], [1.779, 9.093, 6.303], [4.227, 6.725, 3.588], [5.525, 6.116, 3.641]], "H": [[0.316, 1.7, 0.049], [8.57, 2.404, 10.343], [9.9, 7.285, 1.343], [1.458, 10.684, 7.729], [10.227, 9.88, 4.649], [5.65, 8.924, 5.067], [6.67, 4.944, 9.761], [8.57, 1.228, 3.702], [0.926, 9.782, 10.237], [7.202, 0.78, 4.73], [2.821, 1.577, 7.411], [10.222, 10.18, 8.611], [0.736, 7.823, 0.828], [2.533, 9.729, 0.187], [3.741, 1.047, 9.679], [8.26, 9.685, 1.19], [7.388, 2.934, 3.216], [2.806, 1.335, 1.913], [4.07, 8.883, 0.548], [7.296, 2.297, 8.637], [8.25, 5.34, 9.299], [6.29, 7.543, 0.818], [6.952, 2.105, 6.911], [5.351, 0.99, 9.019], [10.466, 0.921, 1.518], [4.88, 2.42, 4.747], [1.126, 2.142, 8.832], [5.983, 8.92, 9.781], [10.281, 0.997, 6.216], [2.508, 2.748, 10.459], [5.564, 9.297, 1.908], [5.183, 1.602, 0.983], [0.976, 7.498, 2.753], [0.892, 9.2, 5.69], [0.582, 6.248, 9.532], [5.145, 9.985, 3.413], [8.341, 7.428, 0.661], [6.693, 2.479, 0.545], [7.004, 0.853, 2.981], [9.873, 9.566, 1.818], [7.298, 0.367, 6.775], [8.203, 1.747, 1.227], [4.396, 1.459, 6.728], [9.89, 0.352, 10.65], [1.612, 10.566, 2.212], [9.737, 8.35, 9.821], [8.018, 0.065, 8.353], [0.493, 9.985, 3.397]], "Si": [[4.688, 3.818, 10.504], [9.103, 9.253, 6.699], [8.185, 9.506, 3.627], [3.177, 3.738, 5.838], [7.658, 6.534, 5.523], [5.004, 6.709, 9.561], [2.49, 5.947, 3.933], [8.316, 6.433, 2.846], [3.84, 3.437, 2.842], [9.587, 3.809, 1.47], [2.78, 4.522, 8.725], [9.309, 4.166, 4.277], [6.069, 4.52, 4.563], [1.846, 4.911, 0.86], [9.441, 6.83, 7.835], [10.457, 4.237, 9.301], [0.194, 2.336, 6.424], [0.574, 4.99, 6.438], [6.066, 5.29, 1.795], [2.543, 8.858, 3.871], [8.319, 4.121, 7.089], [3.935, 7.556, 1.192], [5.751, 4.12, 7.637], [1.88, 7.154, 6.741], [10.43, 7.343, 4.839], [4.055, 9.646, 8.316], [6.636, 8.762, 7.438], [1.337, 3.089, 3.41], [2.387, 0.852, 4.381]]}}, "structure_relaxed_by_dft": {"cubic_cell_side_angstrom": 10.702, "positions_angstrom": {"C": [[1.324, 7.42, 3.779], [5.373, 9.001, 2.956], [1.73, 2.485, 5.291], [2.852, 1.866, 2.88], [2.865, 3.762, 10.409], [7.756, 10.309, 7.452], [9.819, 3.791, 6.005], [1.102, 4.28, 8.045], [9.533, 9.092, 4.875], [4.31, 0.841, 8.77], [5.135, 3.767, 1.61], [4.169, 9.509, 6.425], [2.191, 7.42, 8.599], [1.855, 9.198, 10.253], [2.354, 8.984, 8.787], [5.542, 6.773, 0.729], [3.871, 1.816, 7.625], [5.503, 8.467, 8.9], [2.983, 9.739, 5.523], [5.417, 9.107, 6.107], [0.083, 6.742, 6.556], [7.546, 3.957, 3.517], [1.444, 7.767, 0.01], [7.836, 4.796, 2.177], [10.157, 1.21, 0.493], [4.108, 8.098, 3.069], [3.121, 6.449, 9.395], [9.201, 6.091, 4.376], [7.113, 2.82, 7.666], [7.682, 0.579, 3.779], [6.667, 7.074, 3.884], [8.99, 5.143, 8.522], [10.308, 8.073, 8.943], [1.496, 10.306, 3.256], [5.658, 2.571, 0.764], [0.847, 7.295, 9.407], [4.555, 3.45, 4.592], [2.323, 5.444, 5.702], [1.376, 9.6, 7.704], [3.951, 3.456, 7.542], [6.619, 8.42, 3.579], [8.979, 2.178, 0.607], [0.093, 4.541, 0.35], [10.561, 9.326, 8.032], [0.498, 2.801, 8.238], [8.067, 7.676, 6.909], [2.331, 4.572, 2.71], [10.297, 3.277, 3.071], [5.692, 4.937, 9.325], [8.873, 7.638, 1.541], [6.8, 5.02, 6.218], [8.822, 9.139, 1.883], [2.541, 6.668, 0.261], [1.799, 9.091, 6.299], [4.222, 6.73, 3.587], [5.514, 6.113, 3.66]], "H": [[0.308, 1.666, 10.688], [8.557, 2.378, 10.314], [9.879, 7.294, 1.272], [1.489, 10.696, 7.701], [10.217, 9.912, 4.632], [5.716, 9.057, 5.071], [6.689, 4.923, 9.779], [8.568, 1.224, 3.687], [0.942, 9.803, 10.254], [7.199, 0.797, 4.737], [2.824, 1.585, 7.415], [10.244, 10.206, 8.605], [0.731, 7.814, 0.835], [2.557, 9.729, 0.192], [3.748, 1.037, 9.694], [8.189, 9.679, 1.166], [7.377, 2.918, 3.224], [2.817, 1.329, 1.929], [4.073, 8.903, 0.611], [7.288, 2.229, 8.565], [8.247, 5.323, 9.303], [6.285, 7.572, 0.826], [6.928, 2.155, 6.815], [5.368, 0.981, 9.026], [10.489, 0.917, 1.492], [4.86, 2.4, 4.749], [1.136, 2.151, 8.843], [5.985, 8.917, 9.782], [10.254, 0.985, 6.237], [2.49, 2.733, 10.437], [5.593, 9.258, 1.909], [5.234, 1.6, 1.023], [0.974, 7.519, 2.738], [0.906, 9.205, 5.687], [0.587, 6.25, 9.528], [5.166, 9.984, 3.407], [8.286, 7.404, 0.644], [6.723, 2.546, 0.579], [6.983, 0.854, 2.981], [9.814, 9.59, 1.783], [7.309, 0.401, 6.863], [8.2, 1.699, 1.207], [4.416, 1.477, 6.732], [9.881, 0.304, 10.643], [1.569, 10.651, 2.229], [9.745, 8.379, 9.833], [8.086, 0.035, 8.405], [0.481, 9.947, 3.376]], "Si": [[4.684, 3.796, 10.517], [9.122, 9.272, 6.69], [8.184, 9.505, 3.631], [3.164, 3.733, 5.84], [7.692, 6.523, 5.507], [5.022, 6.693, 9.568], [2.463, 5.947, 3.917], [8.357, 6.413, 2.826], [3.83, 3.439, 2.853], [9.6, 3.76, 1.46], [2.768, 4.512, 8.734], [9.314, 4.141, 4.272], [6.059, 4.503, 4.581], [1.832, 4.89, 0.858], [9.442, 6.837, 7.841], [10.456, 4.231, 9.295], [0.184, 2.33, 6.441], [0.568, 4.995, 6.432], [6.07, 5.293, 1.791], [2.539, 8.879, 3.852], [8.322, 4.12, 7.091], [3.933, 7.543, 1.183], [5.753, 4.123, 7.646], [1.873, 7.157, 6.753], [10.436, 7.345, 4.835], [4.057, 9.645, 8.321], [6.656, 8.771, 7.454], [1.326, 3.084, 3.419], [2.357, 0.855, 4.417]]}}, "run_times": ["melt and quenches on learned NEPs in LAMMPS, and an anneal on PET-MAD-S 1.6, 6 runs (133 to 134 atoms): 8,302 to 13,198 s each on 4 vCPUs (AMD EPYC).", "r²SCAN+rVV10 relaxation in VASP, 5 runs (133 to 134 atoms): 387 to 2,158 s each on 16 vCPUs (AMD EPYC, Intel Xeon).", "r²SCAN response to a field in VASP, 3 runs (133 to 134 atoms): 1,110 to 1,501 s each on 16 vCPUs (AMD EPYC).", "r²SCAN+rVV10 force constants in VASP, 2 runs (133 atoms): 708 to 791 s each on 16 vCPUs (AMD EPYC, Intel Xeon).", "r²SCAN+rVV10 elastic constants in VASP, 5 runs (133 to 134 atoms): 656 to 1,375 s each on 16 vCPUs (AMD EPYC, Intel Xeon).", "HSE06 levels in VASP, 3 runs (133 to 134 atoms): 97 to 156 s each on 16 vCPUs (AMD EPYC).", "r²SCAN optical spectrum in VASP, 3 runs (133 to 134 atoms): 375 to 809 s each on 16 vCPUs (AMD EPYC, Intel Xeon).", "r²SCAN+rVV10 force constants in VASP, with no result: 427 s on 16 vCPUs (AMD EPYC)."]}